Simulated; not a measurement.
{"formula": "RbPbMn2Cl8", "space_group": "P-3", "property": "orbital make-up of the electronic states", "method": {"name": "r²SCAN+U+rVV10 (U = 1.7 eV on Mn), with Löwdin's projections of the states", "program": "our DFT code", "known_error": "In our tests on eleven compounds of Cr to Ni, VASP's U, which acts on other orbitals than our DFT code's, gave the d states 1 to 9 points more of the valence edge, in one made the lowest empty state another band's, and moved the d states' centre up by up to 0.4 eV and the anion's p down by up to 0.6 in the five where those were compared, while another choice of orbitals often changes a share by 10 to 60% of itself."}, "notes": ["Our DFT code projects the states on free atoms' orbitals, made orthogonal by Löwdin's method, and our own script averages over energy, so counts and shares are approximate.", "A shell's centre is the mean energy of the middle 80% of its filled states, over all its element's atoms, and its marks are the means around their 10% and 90% points. Its count includes its share of the bonds, so a formally empty shell has one too.", "Energies are from the valence-band top, and states are counted down to −12 eV, or −17 for Rb 4p, Pb 6s, Pb 6p and Cl 3p. A shell may have gaps between its marks, so its centre is a mean and needn't be a level. Weight in a distant band can pull a mark far out, and the centre too.", "The U lowers the filled states of the shell that it acts on and raises the empty ones, so these figures depend on its size.", "The shares of the highest filled and the lowest empty state are means over any states that are degenerate with them. Those within 0.3 eV can differ, since a flatter band nearby can outweigh that state.", "The rest of the states lies in shells that aren't named, such as most elements' outer s, or in no orbital, as between the atoms. Most metals' empty p shells aren't projected on, so their neighbours' counts and shares take in part of that weight.", "These states are calculated without spin–orbit coupling, which would split Pb 6p and Rb 4p.", "The remaining notes are on the crystal's structure and ground state.", "In our tests on five chlorides and bromides, the gap in r²SCAN with a U was up to 1.5 eV too narrow.", "r²SCAN+U+rVV10 can choose the wrong magnetic order, or give one to a crystal that really has none."], "caution": "The crystal's structure or ground state is in some doubt; see the notes after the results.", "structure": {"cell": {"a": 6.458, "c": 9.37}, "sites": [["Rb", "1a", 0, 0, 0], ["Pb", "1b", 0, 0, 0.5], ["Mn", "2d", "1/3", "2/3", 0.2419], ["Cl", "2d", "1/3", "2/3", -0.0012], ["Cl", "6g", -0.0186, 0.3235, 0.3194]], "relaxed_in": "r²SCAN+U+rVV10 (U = 1.7 eV on Mn)", "starting_structure": "a calculated one from the Alexandria database"}, "values": {"filled_shells": {"Rb 4p": {"electrons_per_atom": 6.0, "centre_eV": -9.25, "lower_mark_eV": -9.3, "upper_mark_eV": -9.2}, "Pb 6s": {"electrons_per_atom": 1.8, "centre_eV": -6.5, "lower_mark_eV": -9.7, "upper_mark_eV": -0.5}, "Pb 6p": {"electrons_per_atom": 1.4, "centre_eV": null, "lower_mark_eV": null, "upper_mark_eV": -2.0}, "Mn 3d": {"electrons_per_atom": 5.2, "centre_eV": -2.7, "lower_mark_eV": -4.0, "upper_mark_eV": -0.5}, "Cl 3p": {"electrons_per_atom": 5.5, "centre_eV": -2.07, "lower_mark_eV": -3.8, "upper_mark_eV": -0.5}}, "shares_within_0.3_eV_of_the_valence_band_top_percent": {"Cl 3p": 74, "Mn 3d": 18, "Pb 6s": 6, "the rest": 2}, "shares_within_0.3_eV_of_the_conduction_band_bottom_percent": {"Cl 3p": 68, "Pb 6s": 20, "Mn 3d": 10, "the rest": 2}, "shares_of_the_highest_filled_state_percent": {"Cl 3p": 84, "Mn 3d": 15, "Pb 6s": 1}, "shares_of_the_lowest_empty_state_percent": {"Cl 3p": 62, "Mn 3d": 18, "Pb 6s": 16, "the rest": 5}, "other_spins_edge_below_the_valence_band_top_eV": 0.21, "other_spins_edge_above_the_conduction_band_bottom_eV": 4.02, "top_and_bottom_have_opposite_spins": false}, "ground_state": {"method": "r²SCAN+U+rVV10", "program": "our DFT code", "energy_above_hull_meV_per_atom": 123, "magnetic_order": "ferromagnetic"}, "notes_on_the_results": {"notes": ["Part of Pb 6p lies far down, among the s bands, which pull its lower mark down to −14.7 eV, and can pull its centre too, which comes out at −5.85 eV, so neither is given as a value.", "The highest energy at which Rb 4p holds most of the states is −9.21 eV, and the next band begins 1.70 eV above that.", "The remaining notes are on the crystal's structure and ground state.", "The electrons with a U may settle in several states, and this is the lowest that a search found in this cell."]}, "run_times": {"this_property": ["Our DFT code, r²SCAN+U+rVV10 single point with density of states (12 atoms, 108 k-points, 600-point k-mesh for the density of states, spin-polarised): 59 s on 16 vCPUs (Intel Xeon)."]}}